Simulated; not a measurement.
{"formula": "Mg4Au2Ga3", "space_group": "P-1", "property": "Bader charges", "method": {"name": "r²SCAN, with Bader's analysis of the density", "program": "our DFT code", "known_error": "In our tests on over 100 crystals, our DFT code's and VASP's mean charges of an element differed by 0.01 e in the median, and by about 0.3 e at most, in perchlorates, where our DFT code's match a calculation with all the electrons."}, "notes": ["Sites are numbered by element in the order of the structure's list, and are given only where an element's atoms differ by 0.05 e or more.", "A Bader charge is not an oxidation state: in a salt it's usually smaller, and in an alloy it also counts how the atoms share the space.", "Our own script averages the atoms' charges, and gives any maximum of the density on a bond between two like atoms of a non-metal or metalloid to those atoms.", "Electrons between the atoms, as in an electride, count as an atom's unless the density has a maximum there.", "The values leave out spin–orbit coupling."], "structure": {"cell": {"a": 4.457, "b": 5.458, "c": 7.469, "alpha": 106.77, "beta": 100.15, "gamma": 93.13}, "sites": [["Mg", "2i", 0.2228, 0.2216, 0.4207], ["Mg", "2i", 0.3947, 0.6501, 0.8534], ["Au", "2i", 0.336, 0.1062, 0.7635], ["Ga", "1a", 0, 0, 0], ["Ga", "2i", 0.1807, 0.6691, 0.3023]], "relaxed_in": "r²SCAN", "starting_structure": "a calculated one from the Alexandria database"}, "values": {"mean_charges_e": {"Mg": 1.55, "Au": -2.03, "Ga": -0.72}, "charges_of_unlike_sites_e": {"Ga1": -0.4, "Ga2": -0.88}, "mean_basin_volumes_Å3": {"Mg": 6.7, "Au": 32.7, "Ga": 26.0}}, "ground_state": {"method": "r²SCAN", "program": "our DFT code", "energy_above_hull_meV_per_atom": 82, "magnetic_order": "none"}, "run_times": {"this_property": ["Our DFT code, r²SCAN single point with Bader charges (9 atoms, 588 k-points): 23 s on 16 vCPUs (AMD EPYC)."]}}